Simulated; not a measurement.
{"series": "surface segregation, as the dopant changes (its sublattice: anion sites; crystal: GaN; face: (0001); cover: H; with one top atom in four uncovered)", "what_changes": "the dopant", "about": "These values are gathered from the members' own records, and the series may have further members that aren't given here. A pair of members is compared in the methods that have both. The methods disagree on it if two put it in opposite orders, each by more than any stated margin, and it's otherwise too close to tell if one is within that margin. Signs are counted likewise. A percentage is null where the mean size is within the margin. Agreement between methods doesn't show that they're right.", "quantities": [{"quantity": "the segregation energy from a deep layer to the lowest site in the outermost layer of the atoms that it replaces, with any cover left in place, in eV", "methods_and_checks": ["Plane-wave PAW DFT on slabs in the DFT code, with no zero-point terms. The structures were relaxed with r²SCAN+rVV10, and any other method is a single point on those. This sort of step missed our check against measurements. Against 6 measured segregation enthalpies on Si(001) and Ge(001), r²SCAN+rVV10 was off by 0.29 eV on average (53% of their mean size), and too low in 4. On the same structures the error was 0.30 eV (53%) in HSE06-D3(BJ), 0.26 eV (47%) in rev-vdW-DF2, 0.28 eV (51%) in RPBE. Of 9 differences over 0.3 eV between those cases, r²SCAN+rVV10 had the right sign in 8, and was off by 0.39 eV (72%) on average. The references are all one laboratory's, from growth that may not have reached equilibrium, and no compound was checked. RPBE has no dispersion term, so can put a state that dispersion binds, as it does a large adsorbed molecule, far too high. The methods' agreement is therefore also counted without it. "], "members": [{"member": "As", "r²SCAN+rVV10": -1.7, "HSE06-D3(BJ)": -1.62, "rev-vdW-DF2": -1.54, "RPBE": -1.49, "ωB97M-V": -1.7}, {"member": "C", "note": "Its own record lists a doubt.", "r²SCAN+rVV10": -0.32, "HSE06-D3(BJ)": -0.37, "rev-vdW-DF2": -0.24, "RPBE": -0.25}, {"member": "O", "note": "Its own record lists a doubt. Its deep reference's carrier is trapped far from the dopant, so the value depends on that depth.", "r²SCAN+rVV10": -1.03, "HSE06-D3(BJ)": -1.16, "rev-vdW-DF2": -0.89, "RPBE": -0.83}, {"member": "P", "note": "Its own record lists a doubt.", "r²SCAN+rVV10": -1.23, "HSE06-D3(BJ)": -1.16, "rev-vdW-DF2": -1.07, "RPBE": -1.02, "ωB97M-V": -1.24}, {"member": "S", "note": "Its own record lists a doubt. Its deep reference's carrier is trapped far from the dopant, so the value depends on that depth.", "r²SCAN+rVV10": -1.57, "HSE06-D3(BJ)": -1.63, "rev-vdW-DF2": -1.35, "RPBE": -1.29}, {"member": "Sb", "note": "Other bonds changed too, so its value isn't this step's."}], "agreement": {"margin": 0.03, "all methods but RPBE": {"on_each_member's_sign": {"agree": 5, "disagree": 0}, "on_each_pair's_order": {"agree": 8, "disagree": 0, "too_close_to_tell": 2}}, "all methods": {"on_each_member's_sign": {"agree": 5, "disagree": 0}, "on_each_pair's_order": {"agree": 8, "disagree": 0, "too_close_to_tell": 2}}, "HSE06-D3(BJ) against r²SCAN+rVV10": {"on_each_member's_sign": {"agree": 5, "disagree": 0}, "on_each_pair's_order": {"agree": 8, "disagree": 0, "too_close_to_tell": 2}, "mean_difference": -0.018, "mean_absolute_difference_as_percent_of_the_mean_size": 6.7, "mean_absolute_difference_in_changes_between_members_as_percent_of_their_mean_size": 16.7}, "rev-vdW-DF2 against r²SCAN+rVV10": {"on_each_member's_sign": {"agree": 5, "disagree": 0}, "on_each_pair's_order": {"agree": 10, "disagree": 0}, "mean_difference": 0.152, "mean_absolute_difference_as_percent_of_the_mean_size": 13.0, "mean_absolute_difference_in_changes_between_members_as_percent_of_their_mean_size": 9.1}, "ωB97M-V against r²SCAN+rVV10": {"on_each_member's_sign": {"agree": 2, "disagree": 0}, "on_each_pair's_order": {"agree": 1, "disagree": 0}, "mean_difference": -0.005, "mean_absolute_difference_as_percent_of_the_mean_size": 0.3, "mean_absolute_difference_in_changes_between_members_as_percent_of_their_mean_size": 2.1}, "RPBE against r²SCAN+rVV10": {"on_each_member's_sign": {"agree": 5, "disagree": 0}, "on_each_pair's_order": {"agree": 10, "disagree": 0}, "mean_difference": 0.194, "mean_absolute_difference_as_percent_of_the_mean_size": 16.6, "mean_absolute_difference_in_changes_between_members_as_percent_of_their_mean_size": 13.0}}}, {"quantity": "the segregation energy from a deep layer to the lowest site in the second outermost layer of the atoms that it replaces, with any cover left in place, in eV", "methods_and_checks": ["Plane-wave PAW DFT on slabs in the DFT code, with no zero-point terms. The structures were relaxed with r²SCAN+rVV10, and any other method is a single point on those. This sort of step missed our check against measurements. Against 6 measured segregation enthalpies on Si(001) and Ge(001), r²SCAN+rVV10 was off by 0.29 eV on average (53% of their mean size), and too low in 4. On the same structures the error was 0.30 eV (53%) in HSE06-D3(BJ), 0.26 eV (47%) in rev-vdW-DF2, 0.28 eV (51%) in RPBE. Of 9 differences over 0.3 eV between those cases, r²SCAN+rVV10 had the right sign in 8, and was off by 0.39 eV (72%) on average. The references are all one laboratory's, from growth that may not have reached equilibrium, and no compound was checked. RPBE has no dispersion term, so can put a state that dispersion binds, as it does a large adsorbed molecule, far too high. The methods' agreement is therefore also counted without it. "], "members": [{"member": "As", "r²SCAN+rVV10": -0.35, "HSE06-D3(BJ)": -0.35, "rev-vdW-DF2": -0.35, "RPBE": -0.37, "ωB97M-V": -0.34}, {"member": "C", "note": "Its own record lists a doubt.", "r²SCAN+rVV10": -0.1, "HSE06-D3(BJ)": -0.11, "rev-vdW-DF2": -0.09, "RPBE": -0.1}, {"member": "O", "note": "Its own record lists a doubt. Its deep reference's carrier is trapped far from the dopant, so the value depends on that depth.", "r²SCAN+rVV10": -0.39, "HSE06-D3(BJ)": -0.45, "rev-vdW-DF2": -0.32, "RPBE": -0.3}, {"member": "P", "note": "Its own record lists a doubt.", "r²SCAN+rVV10": -0.28, "HSE06-D3(BJ)": -0.28, "rev-vdW-DF2": -0.26, "RPBE": -0.28, "ωB97M-V": -0.26}, {"member": "S", "note": "Its own record lists a doubt. Its deep reference's carrier is trapped far from the dopant, so the value depends on that depth.", "r²SCAN+rVV10": -0.51, "HSE06-D3(BJ)": -0.54, "rev-vdW-DF2": -0.45, "RPBE": -0.43}, {"member": "Sb", "note": "Its own record lists a doubt.", "r²SCAN+rVV10": -0.56, "HSE06-D3(BJ)": -0.55, "rev-vdW-DF2": -0.55, "RPBE": -0.58, "ωB97M-V": -0.53}], "agreement": {"margin": 0.03, "all methods but RPBE": {"on_each_member's_sign": {"agree": 6, "disagree": 0}, "on_each_pair's_order": {"agree": 13, "disagree": 0, "too_close_to_tell": 2}}, "all methods": {"on_each_member's_sign": {"agree": 6, "disagree": 0}, "on_each_pair's_order": {"agree": 12, "disagree": 1, "too_close_to_tell": 2}}, "HSE06-D3(BJ) against r²SCAN+rVV10": {"on_each_member's_sign": {"agree": 6, "disagree": 0}, "on_each_pair's_order": {"agree": 14, "disagree": 0, "too_close_to_tell": 1}, "mean_difference": -0.015, "mean_absolute_difference_as_percent_of_the_mean_size": 5.0, "mean_absolute_difference_in_changes_between_members_as_percent_of_their_mean_size": 14.9}, "rev-vdW-DF2 against r²SCAN+rVV10": {"on_each_member's_sign": {"agree": 6, "disagree": 0}, "on_each_pair's_order": {"agree": 14, "disagree": 0, "too_close_to_tell": 1}, "mean_difference": 0.0283, "mean_absolute_difference_as_percent_of_the_mean_size": 7.8, "mean_absolute_difference_in_changes_between_members_as_percent_of_their_mean_size": 16.8}, "ωB97M-V against r²SCAN+rVV10": {"on_each_member's_sign": {"agree": 3, "disagree": 0}, "on_each_pair's_order": {"agree": 3, "disagree": 0}, "mean_difference": 0.02, "mean_absolute_difference_as_percent_of_the_mean_size": 5.0, "mean_absolute_difference_in_changes_between_members_as_percent_of_their_mean_size": 7.1}, "RPBE against r²SCAN+rVV10": {"on_each_member's_sign": {"agree": 6, "disagree": 0}, "on_each_pair's_order": {"agree": 13, "disagree": 1, "too_close_to_tell": 1}, "mean_difference": 0.0217, "mean_absolute_difference_as_percent_of_the_mean_size": 9.6, "mean_absolute_difference_in_changes_between_members_as_percent_of_their_mean_size": 28.1}}}]}